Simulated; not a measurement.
{"formula": "PaH2I2", "space_group": "R-3m", "property": "band gap", "method": {"name": "HSE06, without phonons or spin–orbit coupling", "program": "dft", "known_error": "We have no test on such magnets, and in our tests on four magnetic dioxides of actinides HSE06 missed the measured gap by 0.3 eV on average."}, "notes": ["HSE06 with spin–orbit coupling isn't set up here for magnets.", "Spin–orbit coupling, which is left out, splits a partly filled f shell, and may change this gap markedly.", "Coordinates of k are in the reciprocal axes of the conventional cell.", "The remaining notes are on the crystal's structure and ground state.", "Few compounds of Pa have been made, so a missing competing phase is likelier than usual.", "A partly filled 5f shell has several states in r²SCAN, and a calculation can end in one that is up to 0.1 eV per atom above the lowest, with another gap and another ranking of the magnetic orders. In our tests, r²SCAN's volumes for metals with moments on uranium, plutonium or americium ran from 6% too small to 15% too large.", "The ground state's moments on protactinium are the spins alone, without the orbital moments that spin–orbit coupling brings. The real moments on protactinium, and their order, may be quite different, and in many such metals they vanish.", "DFT can miss strong correlation in the 5f bands of protactinium, so the real states at the Fermi level may be quite different.", "Without a U, r²SCAN+rVV10 can turn an insulating oxide or halide with moments into a metal.", "r²SCAN+rVV10 can give a metal moments that are too large, or that the real one lacks, and can choose the wrong order."], "caution": "The crystal's structure or ground state is in some doubt; see the notes after the results.", "structure": {"cell": {"a": 3.863, "c": 26.404}, "sites": [["Pa", "3a", 0, 0, 0], ["H", "6c", 0, 0, 0.319], ["I", "6c", 0, 0, 0.4229]], "relaxed_in": "r²SCAN+rVV10", "starting_structure": "a calculated one from the Alexandria database"}, "values": {"band_gap_eV": 1.31, "gap_type": "direct", "valence_top_at": "zone-boundary point k = (0, 0, 1.5)", "conduction_bottom_at": "zone-boundary point k = (0, 0, 1.5)", "least_direct_gap_eV": 1.31, "band_gap_with_spin_orbit_eV": null, "sizes_of_the_largest_moments_within_atomic_spheres_μB": {"Pa": 0.75}}, "ground_state": {"method": "r²SCAN+rVV10", "program": "dft", "energy_above_hull_meV_per_atom": 0, "band_gap_eV": 0.0, "band_gap_with_spin_orbit_eV": 0.0, "magnetic_order": "ferromagnetic", "kind_of_order_is_decided_in_this_method": false}, "notes_on_the_results": {"notes": ["Both edges belong to the majority spin.", "The structure was relaxed as a metal's, since r²SCAN+rVV10 leaves it no gap.", "The remaining notes are on the crystal's structure and ground state.", "The magnetic order is undecided, since the lowest states are too close to rank with confidence.", "Spin–orbit coupling takes the ground state's density of states at the Fermi level from 0.11 to 0.17 per eV per atom."]}, "run_times": {"this_property": ["HSE06 single point with band energies, 3 runs (5 atoms, 121 k-points, spin-polarised): from 61 s to 3.6 min (both of those: bands at 5 k-points) on 16 vCPUs, summing to 6.3 min.", "PBEsol+U single point, 2 runs (5 atoms, 25 k-points, spin-polarised): 3 s each on 4 vCPUs (Intel Xeon).", "PBEsol+U search for the lowest filling of the orbitals (5 atoms, 25 k-points, spin-polarised, light settings): 6 s on 4 vCPUs (Intel Xeon).", "Together these used 1.7 vCPU-hours."]}}